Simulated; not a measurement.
{"formula": "Sr2CaNi9", "space_group": "R-3m", "property": "magnetic moments under pressure", "method": {"name": "r²SCAN, from cells of slightly less and more volume with the shape and atoms relaxed, at 0 K", "program": "dft", "known_error": "In our tests of r²SCAN on three strongly magnetic metals, the net moment's fall with pressure was within 12% of the measured one in two of them, but three times too small in YFe₂, and in 29 crystals whose d ln m/d ln V was 1 or more, another meta-GGA found no magnetic order in half, and typically differed by a factor of two in the rest."}, "notes": ["The remaining notes are on the crystal's structure and ground state.", "r²SCAN can give a metal moments that are too large, or that the real one lacks, and can choose the wrong order."], "caution": "The crystal's structure or ground state is in some doubt; see the notes after the results.", "values": {"log_moment_slope_with_log_volume": 1.32, "hydrostatic_bulk_modulus_GPa": 102}, "structure": {"cell": {"a": 5.028, "c": 24.648}, "sites": [["Sr", "6c", 0, 0, 0.1394], ["Ca", "3a", 0, 0, 0], ["Ni", "3b", 0, 0, 0.5], ["Ni", "6c", 0, 0, 0.3317], ["Ni", "18h", 0.164, 0.836, 0.4107]], "relaxed_in": "r²SCAN", "starting_structure": "a calculated one from the Alexandria database"}, "ground_state": {"method": "r²SCAN", "program": "dft", "energy_above_hull_meV_per_atom": 62, "magnetic_order": "ferromagnetic", "kind_of_order_is_decided_in_this_method": false}, "notes_on_the_results": {"notes": ["With 2% less and more volume (steps of 0.02 in ln V), and the shape and atoms relaxed, in the same magnetic order, the pressure changes by +2.14 and −1.94 GPa, which is a bulk modulus of 102 GPa. Each 1% of volume changes a by 0.34% and c by 0.32%.", "The integral of the spin density's size, which is 0.43 μB per atom, changes by −2.59% when squeezed and by +2.70% when stretched, so d ln m/d ln V is 1.32. The net moment changes by −0.074 and +0.078 μB per formula unit.", "The remaining notes are on the crystal's structure and ground state.", "The magnetic order is undecided, since the lowest states are too close to rank with confidence."]}, "run_times": {"this_property": ["r²SCAN relaxation in a fixed cell, 5 runs (12 atoms, 500 k-points, spin-polarised): from 42 s (1 step) to 83 s (3 steps) on 16 vCPUs (Intel Xeon), summing to 4.9 min."]}}